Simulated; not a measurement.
{"formula": "Mn3RhIr12", "space_group": "P4/mmm", "property": "altermagnetism and spin splitting", "method": {"name": "r²SCAN", "program": "dft", "known_error": "Its classing of a given order agreed with a second analysis for all 137 antiferromagnets in our tests, so it is as sure as the calculated order and structure."}, "notes": ["The values leave out spin–orbit coupling.", "The remaining notes are on the crystal's structure and ground state.", "r²SCAN can give a metal moments that are too large, or that the real one lacks, and can choose the wrong order."], "structure": {"cell": {"a": 3.82, "c": 15.313}, "sites": [["Mn", "1a", 0, 0, 0], ["Mn", "2g", 0, 0, 0.2501], ["Rh", "1b", 0, 0, 0.5], ["Ir", "1c", 0.5, 0.5, 0], ["Ir", "1d", 0.5, 0.5, 0.5], ["Ir", "2h", 0.5, 0.5, 0.2494], ["Ir", "4i", 0, 0.5, 0.1252], ["Ir", "4i", 0, 0.5, 0.3748]], "relaxed_in": "r²SCAN", "starting_structure": "a calculated one from the Alexandria database"}, "values": {"is_altermagnet": false, "largest_spin_moment_within_a_sphere_μB": 3.45}, "ground_state": {"method": "r²SCAN", "program": "dft", "energy_above_hull_meV_per_atom": 24, "magnetic_order": "antiferromagnetic"}, "notes_on_the_results": {"notes": ["In the calculated order, spins are opposed in all of the Mn1–Mn2 pairs at 3.83 Å and in none of the Mn1–Mn1 pairs at 5.40 Å. An element's sites are numbered as they come in the structure. The real crystal's pattern can be another.", "It isn't an altermagnet, since a translation takes one spin's atoms to the other's, which makes the two spins' bands the same at every k-point. None of the orders that were searched is one."]}}